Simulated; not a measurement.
{"formula": "Fe3O4", "space_group": "P2/m", "property": "magnetocrystalline anisotropy and orbital moments", "method": {"name": "r²SCAN with spin–orbit coupling, by second variation with a local stand-in for r²SCAN's exchange–correlation kernel in the spins' response", "program": "dft", "known_error": "On insulators with first-row d³ or high-spin d⁵ ions in our tests, it missed the measured anisotropy by up to 0.35 meV per magnetic atom."}, "notes": ["The finest k-mesh has 1,120 points, with 168 empty bands and a smearing of 0.1 eV.", "The remaining notes are on the crystal's structure and ground state.", "A real form can lie above another if it is made at high pressure or temperature. DFT can also misrank two forms, as r²SCAN puts rutile above anatase, and hcp Co above bcc.", "In our tests on oxides, the gap in r²SCAN with a U missed measured ones by 0.5 eV on average, and was about as often too wide as too narrow.", "r²SCAN+U can choose the wrong magnetic order, or give one to a crystal that really has none."], "caution": "Some of these results are doubtful; see the notes after them.", "values": {"anisotropy_constant_MJ_per_m3": null}, "structure": {"cell": {"a": 5.938, "b": 5.974, "c": 8.565, "beta": 90.14}, "sites": [["Fe", "1a", 0, 0, 0], ["Fe", "1d", 0.5, 0, 0], ["Fe", "1f", 0, 0.5, 0.5], ["Fe", "1h", 0.5, 0.5, 0.5], ["Fe", "2m", 0.2481, 0, 0.6217], ["Fe", "2n", 0.251, 0.5, 0.8782], ["Fe", "4o", 0.2508, 0.251, 0.2511], ["O", "2m", 0.007, 0, 0.2424], ["O", "2m", 0.4846, 0, 0.2568], ["O", "2n", 0.018, 0.5, 0.2669], ["O", "2n", 0.4789, 0.5, 0.2619], ["O", "4o", 0.2385, 0.2542, 0.4917], ["O", "4o", 0.2422, 0.2357, 0.0207]], "relaxed_in": "r²SCAN+U (U = 2.5 eV on Fe)", "starting_structure": "a calculated one from the Materials Project"}, "ground_state": {"method": "r²SCAN+U", "program": "dft", "energy_above_hull_meV_per_atom": 9, "magnetic_order": "ferrimagnetic"}, "notes_on_the_results": {"notes": ["None of the figures below is given as a value, since r²SCAN loses the gap that the crystal has in its ground state.", "Spin–orbit coupling is added to the collinear state by second variation. In r²SCAN the spin moments within atomic spheres are Fe1 3.71, Fe2 3.58, Fe3 3.71, Fe4 3.60, Fe5 −3.56, Fe6 −3.47, Fe7 3.70, O1 0.09, O2 0.07, O3 0.17, O4 0.16, O5 0.07, O6 0.15 μB. This calculation leaves out the U, so its moments and gap differ from the ground state's. The net spin moment gives μ₀M = 0.69 T.", "The easiest direction comes out as [0.02 0 1]. Spins along b cost 0.155 meV per magnetic atom more, and along [1 0 −0.01], the hardest, 0.157. The barrier between the first two is K = 0.98 MJ/m³, to within about 0.01 from the k-points and their smearing.", "Orbital moments within atomic spheres, in second variation, with the spins along [0.02 0 1] and then along b, and positive where parallel to the atom's spin: Fe1 0.027 and 0.029; Fe2 0.035 and 0.019; Fe3 0.022 and 0.022; Fe4 0.036 and 0.028; Fe5 0.016 and 0.015; Fe6 0.058 and 0.027; Fe7 0.024 and 0.028 μB.", "In the calculated order, spins are parallel out to 3.01 Å, and opposed in all of the Fe3–Fe5 pairs at 3.49 Å and in all of the Fe2–Fe6 pairs at 3.49 Å. An element's sites are numbered as they come in the structure. The real crystal's pattern can be another.", "The remaining notes are on the crystal's structure and ground state.", "The crystal lies 9 meV per atom above another structure of this formula, one from the Materials Project in space group Imma."]}, "run_times": {"this_property": ["r²SCAN single point with force-theorem magnetic anisotropy, 3 runs (28 atoms, spin-polarised): from 93 s (60 k-points) to 9.7 min (140 k-points, 1,120-point k-mesh for the non-self-consistent bands) on 16 vCPUs (AMD EPYC), summing to 14 min.", "pymatgen, Ewald sums of magnetic dipoles: 1 s on 4 vCPUs (AMD EPYC).", "Together these used 3.7 vCPU-hours."]}}